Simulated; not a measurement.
{"formula": "LaYO2(O2)", "space_group": "Cm", "property": "Seebeck coefficient against doping and temperature", "of": {"carriers": "electrons"}, "method": {"name": "Boltzmann equation at a constant relaxation time, on HSE06's bands with spin–orbit coupling, as our own script fitted them to its levels and r²SCAN's", "program": "The DFT code and BoltzTraP2 26.3.1"}, "notes": ["BoltzTraP2 interpolated the bands from 504 k-points that symmetry leaves distinct, and misses further points near the edges by about 2 meV.", "Each mass is that of one parabolic band with as many electrons and the same conductivity or Seebeck coefficient.", "The values without an axis are for grains of all orientations side by side. In so low a symmetry the axes are the conductivity's principal ones, which are found anew at each doping and temperature.", "While one sign of carrier conducts, the coefficient depends on how the relaxation time changes with energy, and not on its length. The second set of values has scattering in proportion to the density of states, which in doped crystals missed measurements by more, nearly always falling short, and sometimes had the wrong sign.", "Doping only moves the Fermi level in the static crystal's bands, which is crude at 10²¹ per cm³. Phonon drag and polarons are left out, and whether the crystal can be so doped or so heated isn't calculated.", "The remaining notes are on the crystal's structure and ground state.", "The gap in r²SCAN is typically 20 to 30% too narrow, by our tests."], "caution": "Some of these results are doubtful; see the notes after them.", "values": {"net_doping_per_cm3": [1e+18, 1e+19, 1e+20, 1e+21], "seebeck_coefficient_microvolt_per_K": {"300 K": [-593, -398, -223, -105], "600 K": [-737, -539, -346, -174], "900 K": [-797, -599, -402, -212]}, "seebeck_coefficient_with_scattering_by_density_of_states_microvolt_per_K": {"300 K": [-476, -281, -112, -24], "600 K": [-614, -417, -227, -82], "900 K": [-698, -500, -305, -134]}, "seebeck_coefficient_by_axis_microvolt_per_K": {"best conducting": {"300 K": [-600, -404, -226, -105], "600 K": [-740, -542, -348, -176], "900 K": [-798, -600, -402, -212]}, "second": {"300 K": [-585, -391, -222, -110], "600 K": [-741, -543, -350, -179], "900 K": [-802, -604, -406, -217]}, "third": {"300 K": [-591, -395, -213, -90], "600 K": [-717, -519, -325, -158], "900 K": [-779, -581, -384, -199]}}, "conductivity_over_relaxation_time_1e18_per_ohm_m_s": {"300 K": [0.027, 0.27, 2.5, 20], "600 K": [0.02, 0.2, 2.0, 17], "900 K": [0.016, 0.16, 1.6, 14]}, "conductivity_over_relaxation_time_by_axis_1e18_per_ohm_m_s": {"best conducting": {"300 K": [0.038, 0.38, 3.7, 31], "600 K": [0.03, 0.3, 2.9, 26], "900 K": [0.024, 0.24, 2.4, 22]}, "second": {"300 K": [0.029, 0.29, 2.7, 22], "600 K": [0.022, 0.22, 2.1, 19], "900 K": [0.018, 0.18, 1.7, 16]}, "third": {"300 K": [0.013, 0.13, 1.2, 7.9], "600 K": [0.0085, 0.085, 0.82, 6.5], "900 K": [0.0062, 0.062, 0.61, 5.3]}}, "fermi_level_above_the_conduction_band_bottom_eV": {"300 K": [-0.1, -0.04, 0.03, 0.13], "600 K": [-0.29, -0.17, -0.05, 0.09], "900 K": [-0.51, -0.33, -0.15, 0.04]}, "conductivity_mass_in_electron_masses": {"300 K": [1.1, 1.1, 1.1, 1.4], "600 K": [1.4, 1.4, 1.4, 1.6], "900 K": [1.8, 1.8, 1.8, 2.0]}, "seebeck_mass_in_electron_masses": {"300 K": [2.2, 2.2, 2.5, 3.8], "600 K": [3.3, 3.3, 3.4, 3.8], "900 K": [3.5, 3.5, 3.5, 3.6]}, "highest_power_factor_over_relaxation_time_1e10_W_per_m_K2_s": {"300 K": 22, "600 K": 52, "900 K": 65}, "doping_at_that_power_factor_per_cm3": {"300 K": 1e+21, "600 K": 1e+21, "900 K": 1e+21}, "seebeck_coefficient_at_that_power_factor_microvolt_per_K": {"300 K": -105, "600 K": -174, "900 K": -212}, "gap_of_these_bands_eV": 5.5}, "structure": {"cell": {"a": 6.66, "b": 3.981, "c": 6.462, "beta": 98.01}, "sites": [["La", "2a", 0, 0, 0], ["Y", "2a", 0.398, 0, 0.4614], ["O", "2a", 0.0522, 0, 0.387], ["O", "2a", 0.3546, 0, 0.1062], ["O", "2a", 0.624, 0, 0.7869], ["O", "2a", 0.7826, 0, 0.6462]], "relaxed_in": "r²SCAN", "starting_structure": "a calculated one from the Alexandria database"}, "ground_state": {"method": "r²SCAN", "program": "dft", "energy_above_hull_meV_per_atom": 28, "magnetic_order": "none"}, "notes_on_the_results": {"notes": ["The bands are r²SCAN's, corrected by a fit to HSE06's own levels at 89 k-points. Near the edges the fit misses a point that is left out of it by about 17 meV, on average.", "The bands have a gap of 5.50 eV, against a gap of 4.11 eV in r²SCAN with spin–orbit coupling. HSE06 places f bands only roughly, so these results would be unreliable if the narrow f bands of La lay near a band edge, which this calculation doesn't tell.", "Within 0.3 eV of their bottom, the conduction bands have minima at a point near k = (1, 0.33, −0.5) (2 valleys, in one spin–orbit branch), at a point near k = (0.99, 0.32, −0.5) (2 valleys, in one spin–orbit branch, 0.02 eV higher) and at the zone-boundary point k = (0, 0, 0.5) (one valley, 0.06 eV higher). Here k is in the reciprocal axes of the conventional cell. Valleys with a barrier of under 15 meV between them count as one. Where the coupling parts the spins, a valley that is named for a point may lie beside it.", "The highest power factor is sought among the dopings of 10¹⁷ to 10²¹ per cm³ that give the coefficient the carriers' own sign, and leave the Fermi level within 0.5 eV of the gap. At 300, 600 and 900 K it is still rising at one of those limits."], "on_the_method": {"known_error": "In our only tests with gaps over 1 eV in r²SCAN, on three oxides and TiCoSb, whose gaps reach 2.2 eV, it fell short of all 14 measured coefficients, typically by a third."}}, "run_times": {"this_property": ["r²SCAN+SOC single point with band energies, 5 runs (6 atoms, 108 k-points): from 11 s (bands at 155 k-points) to 15 s (bands at 141 k-points) on 16 vCPUs, summing to 62 s.", "r²SCAN+SOC single point with band energies (6 atoms, 108 k-points, bands at 21 k-points): 23 s on 4 vCPUs (AMD EPYC).", "Gaussian-process model of a hybrid's correction to the bands, 4 runs: 3 to 7 s each on 4 vCPUs (Intel Xeon), summing to 20 s.", "HSE06+SOC single point with band energies, 3 runs (6 atoms, 64 k-points, light settings): from 44 s (bands at 28 k-points) to 71 s (bands at 20 k-points) on 16 vCPUs (AMD EPYC), summing to 3.0 min.", "BoltzTraP2, band interpolation and Boltzmann transport (6 atoms, 12 bands, 504 irreducible k-points): 16 s on 4 vCPUs (Intel Xeon).", "BoltzTraP2, band interpolation and search for valleys (6 atoms, 12 bands, 504 irreducible k-points): 7 s on 4 vCPUs (Intel Xeon).", "Together these used 69 vCPU-minutes."]}}